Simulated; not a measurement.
{"formula": "SrCrRhP2", "space_group": "I-4m2", "property": "magnetic moments under pressure", "method": {"name": "r²SCAN, from cells of slightly less and more volume with the shape and atoms relaxed, at 0 K", "program": "dft", "known_error": "In our tests of r²SCAN on three strongly magnetic metals, the net moment's fall with pressure was within 12% of the measured one in two of them, but three times too small in YFe₂, and in 29 crystals whose d ln m/d ln V was 1 or more, another meta-GGA found no magnetic order in half, and typically differed by a factor of two in the rest."}, "notes": ["The remaining notes are on the crystal's structure and ground state.", "r²SCAN can give a metal moments that are too large, or that the real one lacks, and can choose the wrong order."], "values": {"log_moment_slope_with_log_volume": 0.75, "hydrostatic_bulk_modulus_GPa": 77.2}, "structure": {"cell": {"a": 3.954, "c": 11.845}, "sites": [["Sr", "2a", 0, 0, 0], ["Cr", "2c", 0, 0.5, 0.25], ["Rh", "2d", 0, 0.5, 0.75], ["P", "4e", 0, 0, 0.3567]], "relaxed_in": "r²SCAN", "starting_structure": "a calculated one from the Alexandria database"}, "ground_state": {"method": "r²SCAN", "program": "dft", "energy_above_hull_meV_per_atom": 0, "magnetic_order": "antiferromagnetic"}, "notes_on_the_results": {"notes": ["With 2% less and more volume (steps of 0.02 in ln V), and the shape and atoms relaxed, in the same magnetic order, the pressure changes by +1.60 and −1.49 GPa, which is a bulk modulus of 77.2 GPa. Each 1% of volume changes a by 0.18% and c by 0.64%.", "The integral of the spin density's size, which is 0.69 μB per atom, changes by −1.46% when squeezed and by +1.53% when stretched, so d ln m/d ln V is 0.75."]}, "run_times": {"this_property": ["r²SCAN relaxation in a fixed cell, 5 runs (10 atoms, 486 k-points, spin-polarised): from 10 s (1 step) to 23 s (3 steps) on 16 vCPUs (AMD EPYC), summing to 84 s."]}}